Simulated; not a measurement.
{"step": "HCN* → CH* + N*", "face": "C54-TiSi₂(111)", "about": "Part of a network of reactions for the thermal atomic layer deposition of TiSi2 on itself. The slab was cut from the crystal at rev-vdW-DF2's lattice (a = 4.805, b = 8.267, c = 8.541 Å), and is 6.9 Å thick, with its lowest 42% of atoms held and Si outermost. In rev-vdW-DF2 it had the lowest surface energy of 26 endings of 9 low-index faces that aren't polar, each in its smallest cell, at chemical potentials midway between those of the film's equilibria with its two neighbouring solids. In rev-vdW-DF2's tests of this slab with Cl, CO and an adatom, a finer k-mesh than the energies' moved an energy of adsorption by up to 0.01 eV (1.1%), a wider cell (where the site was the same) by 0.006 eV (0.5%), and more held layers by 0.04 eV (3.5%), where the percentages are of those energies' mean size. The film is taken to be this form of the crystal, though it may grow in another, or be amorphous.", "method": "Plane-wave PAW DFT in our DFT code. rev-vdW-DF2 made the structures and vibrations, from starts that learned potentials proposed, and r²SCAN+rVV10, optB88-vdW and RPBE are single points on those structures. optB88-vdW is close kin to rev-vdW-DF2, so their agreement shows little, and RPBE has no dispersion, so it binds large fragments too weakly. A star marks what is adsorbed. Each fragment is alone in its cell on a clean face, where a film that grows is crowded and rough. Energies are electronic, with no zero-point energy unless they say so. The slab is Ti24Si48, with its lowest 30 atoms held, in a cell of 1.36 nm² by 22.5 Å, with a dipole correction. Its k-mesh is 2×2 shifted for structures and 3×3 for energies, which are extrapolated from a Gaussian smearing of 0.2 eV. Each energy had a search for lower electronic states. rev-vdW-DF2's also tested for a magnet, and the other methods have spin only where it found one. Wavenumbers are with the slab held still, so by the reduced mass the stretch of a bond to one of its atoms is too low, by up to about half where that atom is much the lighter. Reactants and products are each at their lowest found, and apart, from runs that aren't among those timed here. Free molecules and solids were relaxed in rev-vdW-DF2 too, in cells and meshes of their own, and each method has one cutoff for them and the slab. Atoms count as bonded within 1.22 times the sum of their covalent radii plus 0.1 Å, and hollows of different stacking aren't told apart.", "search": "The learned potential PET-MAD began 18 scans and 40 guesses with the bonds half made, and refined the lowest, which it also tried at 24 other places. Another learned potential climbed from 32 copies of the lowest tops. DFT tried 4 of the lowest paths, and a lower one may exist. Moves between sites and conformers are taken to be faster than the step. One calculator jumped between all these structures, which is the likely cause of any warning on its trajectory's energy.", "known_errors": ["Against 15 barriers of small molecules on Ru, Rh, Ir and NiAl, derived from measurements (three are those of functionals that match molecular beams, one of them RPBE), the mean absolute error was 0.41 eV (46% of the mean size) in rev-vdW-DF2, 0.50 (55%) in r²SCAN+rVV10, 0.35 (39%) in optB88-vdW and 0.16 (18%) in RPBE. On average rev-vdW-DF2 put the 7 from the gas 0.56 eV (77%) too low, the 5 splittings on the surface 0.29 eV (31%) too low and the 3 recombinations 0.28 eV (22%) too high. In rev-vdW-DF2, 29 differences between them of over 0.2 eV (0.87 on average) were 58% off, and 86% had the right sign. So rev-vdW-DF2 missed our pass mark (0.2 eV and 25%, with differences under 50% off and 85% right in sign). RPBE met it. Trends between faces are barely tested. No measured case had a halogen, a precursor or a large ligand, or was on Mo or a silicide.", "A random 162 steps were searched again on PET-MAD alone, about three times as hard and from another seed. In rev-vdW-DF2 its top was over 0.1 eV lower (about 14% of a typical barrier) in 24, and that much higher in 11. Only 10 of the lower ones were converged saddles that lead to the products, and those were at most 0.5 eV lower.", "As a test of the program alone, VASP made r²SCAN+rVV10 single points on the same structures for 1099 steps of smaller fragments without spin. Its barriers differed from our DFT code's by a mean 0.004 eV (0.6% of their mean size), and by at most 0.03."], "outcome": "The top is a saddle that was converged on DFT's forces, with a negative curvature along its mode. DFT relaxations from its two sides gave the structures before and after it. Those could stop at 0.05 eV/Å, so either may be a shelf and no true minimum.", "top_above_the_reactants_eV": {"rev-vdW-DF2": 1.04, "r²SCAN+rVV10": 1.13, "optB88-vdW": 1.1, "RPBE": 1.07, "range": "0.09 eV, 8% of their mean size (0.09 eV without RPBE)"}, "top_above_the_free_molecule_eV": {"rev-vdW-DF2": -0.65, "r²SCAN+rVV10": -0.55, "optB88-vdW": -0.58, "RPBE": 0.32, "range": "0.97 eV, 185% of their mean size (0.10 eV without RPBE)", "signs": "differ, but only by RPBE's"}, "reaction_energy_eV": {"rev-vdW-DF2": -0.82, "r²SCAN+rVV10": -0.93, "optB88-vdW": -0.78, "RPBE": -0.8, "range": "0.15 eV, 18% of their mean size (0.15 eV without RPBE)", "signs": "agree"}, "rates": {"about": "By transition-state theory, at kT/h over the highest in free energy of the top and the two sides, with no tunnelling, diffusion or count of equivalent paths. Where two fragments meet, a constant is per site, and is to be multiplied by both coverages. The adsorbate's atoms vibrate harmonically on a rigid slab, with imaginary modes and those under 50 cm⁻¹ raised to that, which understates the entropy of what is loosely bound.", "°C": [200, 300, 400], "forward": {"rev-vdW-DF2_zero_point_change_to_the_top_eV": -0.08, "rev-vdW-DF2_prefactor_over_the_top_at_300_°C_per_s": "1.2e+13", "log10_rate_constant_per_s": {"rev-vdW-DF2": [2.8, 4.7, 6.0], "r²SCAN+rVV10": [1.9, 3.9, 5.3], "optB88-vdW": [2.2, 4.1, 5.5], "RPBE": [2.4, 4.4, 5.7], "range": [0.9, 0.8, 0.7], "range_without_RPBE": [0.9, 0.8, 0.7]}}, "backward": {"rev-vdW-DF2_zero_point_change_to_the_top_eV": -0.02, "rev-vdW-DF2_prefactor_over_the_top_at_300_°C_per_s": "8.0e+12", "log10_rate_constant_per_s": {"rev-vdW-DF2": [-6.6, -3.2, -0.8], "r²SCAN+rVV10": [-8.8, -5.0, -2.3], "optB88-vdW": [-6.9, -3.4, -1.0], "RPBE": [-6.9, -3.4, -0.9], "range": [2.2, 1.8, 1.5], "range_without_RPBE": [2.2, 1.8, 1.5]}}, "from_the_gas": {"about": "Of an ideal gas that is trapped at every collision, and then either leaves or takes this step, on 15 sites a nm².", "collisions_per_site_and_s_at_10_Pa": [16000.0, 14000.0, 13000.0], "log10_chance_per_collision": {"rev-vdW-DF2": [0.0, 0.0, -0.1], "r²SCAN+rVV10": [0.0, -0.1, -0.2], "optB88-vdW": [0.0, 0.0, -0.2], "RPBE": [-7.5, -6.8, -6.4], "range": [7.5, 6.8, 6.3], "range_without_RPBE": [0.0, 0.1, 0.1]}}}, "in_rev-vdW-DF2": {"apart": {"HCN*": "C to 1 Si and 1 Ti; N to 1 Si and 2 Ti", "CH*": "C to 2 Si and 2 Ti", "N*": "N to 2 Si and 2 Ti"}, "along_the_path": {"before": {"eV_against_the_top_on_the_structures_mesh": -0.48, "parting_C1–N3_Å": 1.42, "bonded": "C to 1 Si and 2 Ti; N to 2 Si and 1 Ti"}, "top": {"eV_against_the_top_on_the_structures_mesh": 0.0, "parting_C1–N3_Å": 1.9, "bonded": "C to 1 Si and 2 Ti; N to 2 Si and 2 Ti"}, "after": {"eV_against_the_top_on_the_structures_mesh": -1.13, "parting_C1–N3_Å": 2.93, "bonded": "C to 1 Si and 1 Ti; N to 2 Si and 2 Ti"}}, "at_the_top": {"bonds_to_the_slab_Å": {"C1–Si(s)": [1.9], "C1–Ti(s)": [2.2, 2.48], "N3–Si(s)": [1.81, 1.84], "N3–Ti(s)": [2.11, 2.44]}, "own_bonds_Å": {"C1–H2": 1.1}, "bader_charge_e": -2.77, "bader_charges_e": {"C1": -1.05, "H2": 0.07, "N3": -1.79}, "work_function_eV": {"clean": 4.68, "with_it": 4.57}, "d_band_centre_of_the_bonded_atoms_when_clean_eV": 1.1, "largest_move_of_a_slab_atom_Å": 0.58, "wavenumbers_cm-1": "600i 273 368 413 519 603 750 978 3018", "structure_Å": "C1 0.00 0.00 0.31; H2 -0.01 0.50 1.28; N3 -1.86 0.23 0.02; Ti(s) -0.98 0.90 -1.79; Ti(s) 1.75 0.16 -1.01; Si(s) 0.43 -1.84 0.14; Ti(s) -4.06 0.16 -1.02; Si(s) -2.06 -1.40 -0.74; Si(s) -2.49 1.95 0.22"}}, "notes": ["No barrier was sought between the gas and its adsorbed state."], "run_times": ["a search for a fragment's poses with the learned potential PET-MAD (75 atoms): 134 s on 16 vCPUs (AMD EPYC).", "a search for a step's saddles with the learned potential PET-MAD (75 atoms): 514 s on 16 vCPUs (AMD EPYC).", "rev-vdW-DF2 search for a saddle and its ends in our DFT code, with the learned potential PET-MAD choosing the steps, 2 runs (75 atoms): 436 to 889 s each on 16 vCPUs (AMD EPYC).", "rev-vdW-DF2 relaxation of a slab in our DFT code (72 atoms): 25 s on 16 vCPUs (AMD EPYC).", "rev-vdW-DF2 single point on a slab in our DFT code, with a search for lower electronic states, 3 runs (72 to 75 atoms): 15 to 339 s each on 16 vCPUs (AMD EPYC).", "r²SCAN+rVV10 single point on a slab in our DFT code, with a search for lower electronic states, 2 runs (72 to 75 atoms): 68 to 157 s each on 16 vCPUs (AMD EPYC).", "optB88-vdW single point on a slab in our DFT code, with a search for lower electronic states, 2 runs (72 to 75 atoms): 23 to 59 s each on 16 vCPUs (AMD EPYC).", "RPBE single point on a slab in our DFT code, with a search for lower electronic states, 2 runs (72 to 75 atoms): 31 to 44 s each on 16 vCPUs (AMD EPYC).", "searches for saddles and their ends with a learned potential, and not DFT (75 atoms): 19 s on one shared H100.", "rev-vdW-DF2 force constants of an adsorbate by finite differences in our DFT code (75 atoms): 381 s on 16 vCPUs (AMD EPYC)."]}